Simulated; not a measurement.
{"formula": "HfZr2Ni2", "space_group": "P4/mbm", "property": "electric field gradients and quadrupole couplings", "method": {"name": "r²SCAN", "program": "our DFT code", "known_error": "In our tests on 74 crystals, 83 quadrupole couplings of various elements lay typically 10% from the measured ones, and within 25% four times in five, though small ones can be far off."}, "notes": ["The gradients are for atoms at rest. Vzz is the tensor's principal value of largest size. A coupling is the size of eQVzz/h, for the isotope's tabulated quadrupole moment Q (Stone, IAEA, INDC(NDS)-0833, 2021).", "Spin–orbit coupling is left out, which can move the gradients at and beside Hf. In our tests it moved some heavy elements' by next to nothing, and Bi's in Bi₂Se₃ by over half.", "The gradient at Ni is less sure than the known error says. In our repeats of gradients over 0.3 × 10²¹ V/m² that passed our other checks, our DFT code's and VASP's sizes differed by over a quarter at 17 of 48 sites of Ni and 12 of 44 of Ir, against 4% of all others."], "caution": "Some of these results are doubtful; see the notes after them.", "values": {"sites": {"Hf": {"Vzz_1e21_V_per_m2": 13.5, "asymmetry": 0.0, "Vzz_axis": "along c", "isotope": "177Hf", "quadrupole_coupling_size_MHz": 1098, "highest_NQR_line_MHz": 235}, "Zr": {"Vzz_1e21_V_per_m2": 2.98, "asymmetry": 0.43, "isotope": "91Zr", "quadrupole_coupling_size_MHz": 12.7, "highest_NQR_line_MHz": 3.68}, "Ni": {"Vzz_1e21_V_per_m2": 4.9, "asymmetry": 0.47, "isotope": "61Ni", "quadrupole_coupling_size_MHz": 19.2, "highest_NQR_line_MHz": 9.94}}}, "structure": {"cell": {"a": 7.294, "c": 3.296}, "sites": [["Hf", "2a", 0, 0, 0], ["Zr", "4h", 0.1677, 0.6677, 0.5], ["Ni", "4g", 0.3753, 0.8753, 0]], "relaxed_in": "r²SCAN", "starting_structure": "a calculated one from the Alexandria database"}, "ground_state": {"method": "r²SCAN", "program": "our DFT code", "energy_above_hull_meV_per_atom": 63, "magnetic_order": "none"}, "notes_on_the_results": {"notes": ["At Zr and Ni, a coarser mesh of k-points may change the gradient by up to a quarter, or by 0.04 × 10²¹ V/m² where it is small."]}, "run_times": {"this_property": ["Our DFT code, r²SCAN single point with electric field gradients (10 atoms, 2,176 k-points): 22 s on 16 vCPUs (AMD EPYC).", "Our DFT code, r²SCAN single point with electric field gradients (10 atoms, 1,078 k-points): 37 s on 4 vCPUs (AMD EPYC).", "Together these used 8.3 vCPU-minutes."]}}